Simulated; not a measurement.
{"formula": "Ni2Mn3Fe(PO4)6", "space_group": "P1", "property": "refractive index and optical absorption", "method": {"name": "r²SCAN+U by independent particles, moved to HSE06's gap, without excitons, local fields, phonons or spin–orbit coupling", "program": "dft", "known_error": "We have no test on magnets, and in our tests on 54 other crystals with direct gaps over 1.2 eV, it missed the refractive index measured below the gap by 3% on average."}, "notes": ["The onsets share the error of HSE06's gap. In our tests on 44 magnetic insulators of 3d metals, HSE06 missed the measured gap, mostly an edge of absorption, by 0.7 eV on average, and was usually too wide.", "Coordinates of k are in the reciprocal axes of the conventional cell.", "The remaining notes are on the crystal's structure and ground state.", "In our tests on oxides, the gap in r²SCAN with a U missed measured ones by 0.5 eV on average, and was about as often too wide as too narrow.", "r²SCAN+U can choose the wrong magnetic order, or give one to a crystal that really has none.", "With a U, an order of the d orbitals can distort a crystal far more than it really does."], "caution": "Some of these results are doubtful; see the notes after them.", "structure": {"cell": {"a": 8.269, "b": 8.319, "c": 8.399, "alpha": 60.49, "beta": 61.16, "gamma": 61.3}, "sites": [["Ni", "1a", 0, 0, 0], ["Ni", "1a", 0.4984, 0.4989, 0.503], ["Mn", "1a", 0.1348, 0.1431, 0.1468], ["Mn", "1a", 0.6397, 0.643, 0.6435], ["Mn", "1a", 0.8559, 0.8581, 0.8618], ["Fe", "1a", 0.3561, 0.3556, 0.3601], ["P", "1a", 0.0389, 0.7522, 0.4666], ["P", "1a", 0.2482, 0.5439, 0.9581], ["P", "1a", 0.4592, 0.0366, 0.7506], ["P", "1a", 0.5429, 0.9537, 0.251], ["P", "1a", 0.748, 0.4614, 0.0411], ["P", "1a", 0.9473, 0.2515, 0.5517], ["O", "1a", 0.0467, 0.9184, 0.2667], ["O", "1a", 0.0833, 0.7454, 0.9382], ["O", "1a", 0.1104, 0.3106, 0.5176], ["O", "1a", 0.1917, 0.3785, 0.9924], ["O", "1a", 0.2387, 0.5938, 0.4517], ["O", "1a", 0.2603, 0.0422, 0.9061], ["O", "1a", 0.3072, 0.5132, 0.1169], ["O", "1a", 0.3804, 0.9842, 0.1944], ["O", "1a", 0.4094, 0.5669, 0.7561], ["O", "1a", 0.4519, 0.2381, 0.5911], ["O", "1a", 0.5093, 0.8834, 0.6693], ["O", "1a", 0.513, 0.1152, 0.3061], ["O", "1a", 0.5632, 0.7511, 0.4172], ["O", "1a", 0.5899, 0.4503, 0.2394], ["O", "1a", 0.6157, 0.989, 0.8294], ["O", "1a", 0.6735, 0.5089, 0.8834], ["O", "1a", 0.7449, 0.4149, 0.5764], ["O", "1a", 0.7457, 0.932, 0.0882], ["O", "1a", 0.8269, 0.6164, 0.9966], ["O", "1a", 0.8814, 0.6787, 0.5053], ["O", "1a", 0.9091, 0.2615, 0.0497], ["O", "1a", 0.9307, 0.0851, 0.7539], ["O", "1a", 0.9705, 0.1964, 0.3958], ["O", "1a", 0.9942, 0.8223, 0.6248]], "relaxed_in": "r²SCAN+U (U = 2.4 eV on Ni, 1.7 eV on Mn and 2.5 eV on Fe)", "starting_structure": "a calculated one from the Materials Project"}, "values": {"refractive_index_at_long_wavelengths": 1.95, "electronic_permittivity": 3.79, "refractive_index_at_589_nm": 2.14, "refractive_index_at_589_nm_by_polarisation": {"at 49° from a": 2.03, "at 41° from a": 2.18, "at 38° from b": 2.21}, "birefringence_at_long_wavelengths": 0.059, "birefringence_at_589_nm": 0.178, "abbe_number": null, "onset_of_direct_absorption_at_1_per_μm_eV": 2.2, "onset_above_band_gap_eV": 0.12, "onset_of_direct_absorption_at_10_per_μm_eV": 2.58, "direct_absorption_at_589_nm_per_μm": 0, "efficiency_of_an_ideal_solar_cell_0.5_μm_thick_by_direct_absorption_percent": 16.7}, "ground_state": {"method": "r²SCAN+U", "program": "dft", "energy_above_hull_meV_per_atom": 31, "magnetic_order": "ferrimagnetic", "kind_of_order_is_decided_in_this_method": false}, "notes_on_the_results": {"notes": ["Every transition is moved up by 1.32 eV, which makes the least direct gap 2.12 eV, as in HSE06. The band gap in HSE06 is 2.07 eV, and without phonons nothing is absorbed between the two.", "The transition across r²SCAN+U's least direct gap, at a point near k = (−0.01, 0.31, 0.3), is forbidden or nearly so: its Kane energy 2|p|²/m is under 0.01 eV. No transition at that point up to 3.0 eV higher has a mean Kane energy of 1 eV.", "Some polarisation reaches 1 per μm at 2.15 eV, and at 2.34 eV all of them do, a spread of 0.19 eV. The first polarisation lies at 43° from c and the last at 45° from a, 90° apart.", "Up to 9 eV, the mean ε₂, smoothed by 0.1 eV, has peaks of 1.8 at 2.6 eV, 2.3 at 3.8 eV and 3.4 at 4.9 eV.", "The mean index rises by 0.2695 from 656 to 486 nm, for an Abbe number of 4.2, which doesn't count, since the crystal absorbs at or near those wavelengths.", "Sunlight (AM1.5G) offers 13.0 mA/cm² above the band gap of 2.07 eV, of which a film 500 nm thick on a mirror, with no reflection at its front, absorbs 10.2. With only the radiative loss of a perfect absorber with that gap, a film's efficiency would be 16.7%. That is as uncertain as the absorption near the edge.", "The shift exceeds the gap that it corrects, so the strength of the absorption near the edge is uncertain. Where that absorption is strong, the index is uncertain too, even at long wavelengths. In a magnet one shift for all transitions is crude, and those within an ion's own shell, which colour many such crystals, are missing.", "The remaining notes are on the crystal's structure and ground state.", "The crystal's relaxation began in space group R3 with 36 atoms in the primitive cell, and didn't keep that symmetry.", "The magnetic order is undecided, since the lowest states are too close to rank with confidence."]}, "run_times": {"this_property": ["HSE06 single point with band energies (36 atoms, 3×3×3 k-mesh, bands at 10 k-points, spin-polarised): 4.9 min on 16 vCPUs (AMD EPYC).", "r²SCAN+U single point with independent-particle optics (36 atoms, 120 k-points, 60-point k-mesh for the optics, 262 bands, k·p interpolation between the k-points, spin-polarised): 4.9 min on 16 vCPUs (AMD EPYC).", "r²SCAN+U single point with independent-particle optics (36 atoms, 120 k-points, 1 k-point for the optics, 75 empty bands, spin-polarised): 7.5 min on 16 vCPUs (AMD EPYC).", "Together these used 4.6 vCPU-hours."]}}